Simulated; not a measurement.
{"formula": "Bi1.5La0.5O2Te", "space_group": "I4/mmm", "property": "random alloy", "of": {"alloy": "(Bi1-xLax)2O2Te", "x": 0.25}, "method": {"name": "r²SCAN on a special quasirandom cell of 120 atoms, at 0 K and without the entropy of mixing; the gap is HSE06's without spin–orbit coupling, self-consistent on one k-point, plus what a dense mesh adds in the end members, and with degenerate band edges averaged", "program": "The DFT code, and icet 4.0 for the arrangement", "known_error": "In our tests on 56 compounds of Tl, Pb or Bi, HSE06 without spin–orbit coupling missed the measured gap by 0.5 eV on average, and was usually too wide; in 15 alloys, mostly of tetrahedral semiconductors, its bowing was 0.2 eV off on average."}, "notes": ["The distances are means over each shared site's 4 nearest atoms.", "The formation energy is relative to double hcp La, rhombohedral Bi, O₂ molecules and trigonal Te.", "Coordinates of k are in the reciprocal axes of the conventional cell."], "caution": "Some of these results are doubtful; see the notes after them.", "structure": {"cell": {"a": 4.027, "c": 12.876}, "sites": [[{"Bi": 0.75, "La": 0.25}, "4e", 0, 0, 0.3446], ["O", "4d", 0, 0.5, 0.25], ["Te", "2a", 0, 0, 0]], "relaxed_in": "r²SCAN", "starting_structure": "one between the relaxed Bi2O2Te and La2O2Te, both begun in the structure of Bi2O2Te, which is a calculated one from the Materials Project"}, "values": {"band_gap_eV": 1.1, "band_gap_with_spin_orbit_eV": null, "gap_type": "indirect", "valence_top_at": "near k = (0.52, 0, 0)", "conduction_bottom_at": "Γ", "least_direct_gap_at_the_points_calculated_eV": 1.97, "gaps_to_the_conduction_edge_at_other_points_eV": {"zone-boundary point k = (0.5, 0.5, 0)": 1.26}, "bowing_at_this_x_eV": -0.46, "end_members_gaps_in_this_structure_eV": {"Bi2O2Te": 0.3, "La2O2Te": 2.78}, "mixing_energy_meV_per_atom": 5.4, "interaction_parameter_eV_per_shared_site": 0.072, "formation_energy_eV_per_atom": -1.535, "density_g_per_cm3": 8.63, "volume_Å3_per_atom": 20.88, "volume_above_vegards_law_percent": 0.1, "mean_nearest_neighbour_distances_Å": {"Bi–O": 2.33, "La–O": 2.42}}, "ground_state": {"method": "r²SCAN", "program": "dft", "energy_above_hull_meV_per_atom": 56}, "notes_on_the_results": {"notes": ["The gap with spin–orbit coupling has no value, since the coupling may have inverted r²SCAN's bands, whose gap is 0.90 eV without it. Taken as it stands, the coupling's change of −0.28 eV would give 0.82 eV.", "The bowing is of the gap from near k = (0.52, 0, 0) to Γ, which is 0.33 eV in Bi2O2Te and 3.06 in La2O2Te.", "Among measured and predicted phases the hull is of La3Bi5O12 (I-43m) and Bi2Te3 (R-3m), and lies 51 meV per atom below the end members in this structure, from which the mixing energy is taken.", "The structure is the supercell's average, in Bi2O2Te's symmetry, and the atoms lie up to 0.11 Å from its sites. A learned potential took the relaxation's first steps, and DFT finished it."]}, "run_times": {"this_property": ["r²SCAN single point, 5 runs (5 atoms): from 3 s (147 k-points) to 9 s (192 k-points) on 4 vCPUs (AMD EPYC), summing to 27 s.", "r²SCAN relaxation, 2 runs (5 atoms, 5 steps): 7 s (200 k-points) and 9 s (400 k-points) on 4 vCPUs (AMD EPYC).", "r²SCAN single point with band energies, 2 runs (5 atoms, 243 k-points): 6 s (bands at 27 k-points) and 8 s (bands at 128 k-points) on 4 vCPUs (AMD EPYC).", "r²SCAN+SOC single point with band energies (5 atoms, 147 k-points, bands at 9 k-points): 8 s on 4 vCPUs (AMD EPYC).", "r²SCAN+SOC single point with density of states (5 atoms, 243 k-points, 1,944-point k-mesh for the density of states): 19 s on 16 vCPUs (Intel Xeon).", "The learned potential PET-MAD, first guess at the structure, which DFT may not use (5 atoms): 7 s on 4 vCPUs (AMD EPYC).", "r²SCAN single point, 4 runs (5 atoms): from 6 s (100 k-points, spin-polarised) to 10 s (192 k-points) on 4 vCPUs (Intel Xeon), summing to 33 s.", "r²SCAN relaxation, 3 runs (5 atoms): from 4 s (75 k-points, 2 steps) to 13 s (100 k-points, 6 steps) on 4 vCPUs (Intel Xeon), summing to 23 s.", "r²SCAN relaxation (120 atoms, 2×2×2 k-mesh, 5 steps): 2.7 min on 16 vCPUs (Intel Xeon).", "r²SCAN single point with band energies, 5 runs (5 atoms): from 3 s (100 k-points, bands at 10 k-points) to 7 s (100 k-points, bands at 61 k-points) on 4 vCPUs (Intel Xeon), summing to 25 s.", "r²SCAN single point with band energies (120 atoms, 1 k-point, bands at 11 k-points): 2.7 min on 16 vCPUs (Intel Xeon).", "The learned potential PET-MAD, relaxations of the shaken end members, with the choice of their supercell (120 atoms): 35 s on 4 vCPUs (AMD EPYC).", "HSE06 single point with band energies, 4 runs (5 atoms, bands at 8 k-points): from 8 s to 19 s (both of those: 147 k-points) on 16 vCPUs (Intel Xeon), summing to 57 s.", "icet and the learned potential PET-MAD, search for a special quasirandom structure, and its relaxation to start DFT from (120 atoms): 37 s on 4 vCPUs (AMD EPYC).", "r²SCAN+SOC single point with band energies, 2 runs (5 atoms, 24 k-points, bands at 8 k-points): 10 to 11 s each on 4 vCPUs (Intel Xeon).", "r²SCAN+SOC single point with band energies (120 atoms, 1 k-point, bands at 2 k-points): 3.4 min on 16 vCPUs (Intel Xeon).", "HSE06 single point with unfolded bands (120 atoms, 1 k-point, bands at 4 k-points): 72 min on 32 vCPUs (Intel Xeon).", "Together these used 41 vCPU-hours.", "Of these, the runs added for a random alloy's supercell (methods run: r²SCAN, a learned potential, HSE06, r²SCAN+SOC) used 41 vCPU-hours.", "A calculation may also rest on runs that weren't added for it.", "Its runs, timed or not, include those on its pure end members."]}}